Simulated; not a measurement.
{"formula": "RbPaO2S", "space_group": "P4mm", "property": "relaxed structure and formation energy", "method": {"name": "r²SCAN", "program": "dft", "known_error": "On compounds of Pa to Cm in our tests, with or without rVV10, it missed over 50 measured formation enthalpies by 0.07 to 0.08 eV per atom and 147 volumes by 2.2% on average. Its competing phases and elements may have used any of our builds. Put on one zero, their energies agreed within 0.13 meV per atom in nine of ten, but about one magnetic run in fifty ended in another state."}, "notes": ["A learned potential took the relaxation's first steps, and DFT finished it. No distortion of lower symmetry was looked for, except any that an order of spins or orbitals brings, so the crystal may be unstable against one.", "The values with spin–orbit coupling rest on a further run, with no atom moved. All the others leave it out. With Pa to Cm we haven't tested the coupling's effect on the formation energy against measurement, and it can differ much between functionals and between programs.", "The hull is built from a list of measured and predicted phases of these elements, in the same method. Most of those were relaxed by a learned potential and then loosely by DFT, which in a few left the potential's cell as it was.", "In our tests the cohesive energies of Th to Cm missed by up to 1 eV per atom.", "Our list of phases has no other structure of this formula, so none was compared.", "Few compounds of Pa have been made, so a missing competing phase is likelier than usual.", "Protactinium has no stable isotope, so this crystal is radioactive.", "Where empty 5f levels set the gap, that in r²SCAN can be far narrower than a hybrid functional's, and we haven't tested it against measurement.", "With spin–orbit coupling a gap in r²SCAN is usually too narrow, so it needn't be nearer the real one than the gap without."], "structure": {"cell": {"a": 4.351, "c": 5.455}, "sites": [["Rb", "1a", 0, 0, 0], ["Pa", "1b", 0.5, 0.5, 0.4434], ["O", "2c", 0.5, 0, 0.4283], ["S", "1b", 0.5, 0.5, 0.9358]], "relaxed_in": "r²SCAN", "before_relaxation": {"source": "a calculated one from the Alexandria database", "space_group": "P4mm", "cell": {"a": 4.377, "c": 5.465}, "sites": [["Rb", "1a", 0, 0, 0], ["Pa", "1b", 0.5, 0.5, 0.4706], ["O", "2c", 0.5, 0, 0.4628], ["S", "1b", 0.5, 0.5, 0.9667]]}}, "values": {"formation_energy_eV_per_atom": -2.82, "energy_above_hull_meV_per_atom": 55, "cohesive_energy_eV_per_atom": 5.97, "band_gap_eV": 2.38, "gap_is_direct": false, "least_direct_gap_eV": 2.4, "density_g_per_cm3": 6.12, "volume_Å3_per_atom": 20.65, "magnetic_order": "none", "formation_energy_with_spin_orbit_eV_per_atom": -2.837, "band_gap_with_spin_orbit_eV": 1.96, "least_direct_gap_with_spin_orbit_eV": 2.17, "dimensions_of_bonding": 3, "is_polar": true, "nearest_neighbours_Å": {"Pa–O": 2.18, "Pa–S": 2.69, "Rb–S": 3.1}, "neighbours": {"Rb": "4 S at 3.10 Å and 4 O at 3.19 Å [4 more O at 3.80 Å]", "Pa": "4 O at 2.18 Å and 2 S at 2.69 and 2.77 Å [PaO₄S₂ octahedron]", "O": "2 Pa at 2.18 Å (176° apart) and 2 Rb at 3.19 Å", "S": "2 Pa at 2.69 and 2.77 Å (180° apart) and 4 Rb at 3.10 Å"}, "shortest_distances_of_other_pairs_Å": {"Rb–Pa": 3.91}, "lowest_mixture_of_other_formulas": [{"formula": "Rb3PaS4", "space_group": "P2/c", "share_of_atoms": 0.4, "formation_energy_eV_per_atom": -1.723, "structure_is_by_analogy": true}, {"formula": "Pa2O5", "space_group": "R-3m", "share_of_atoms": 0.35, "formation_energy_eV_per_atom": -3.848, "structure_is_from": "our own calculations"}, {"formula": "RbPaO3", "space_group": "Pm-3m", "share_of_atoms": 0.25, "formation_energy_eV_per_atom": -3.357, "structure_is_from": "the Materials Project"}], "energy_above_that_mixture_meV_per_atom": 55}, "notes_on_the_results": {"notes": ["Through its 4 O and 2 S, Pa shares corners with 6 Pa (Pa–O/S–Pa 176 to 180°). That count leaves out Rb.", "The formation energy is relative to bcc Rb, tetragonal Pa, O₂ molecules and orthorhombic S₈.", "No moments survive from a start with parallel spins.", "The band gap is indirect, from Γ to A. The least direct gap lies at A."]}, "run_times": {"relaxation_and_ground_state": ["The learned potential PET-MAD, first guess at the structure, which DFT may not use (5 atoms): 14 s on 4 vCPUs (AMD EPYC).", "r²SCAN single point, 3 runs (5 atoms): from 6 s (64 k-points) to 17 s (360 k-points) on 4 vCPUs (Intel Xeon), summing to 32 s.", "r²SCAN relaxation (5 atoms, 96 k-points, 6 steps): 13 s on 4 vCPUs (Intel Xeon).", "r²SCAN single point with band energies, 2 runs (5 atoms, 96 k-points): 11 s (bands at 13 k-points) and 14 s (bands at 79 k-points) on 4 vCPUs (Intel Xeon).", "r²SCAN+SOC single point with band energies (5 atoms, 64 k-points, bands at 11 k-points): 12 s on 4 vCPUs (Intel Xeon).", "r²SCAN+SOC single point with band energies (5 atoms, 64 k-points, with a search for the band edges over many further k-points): 9 s on 16 vCPUs (Intel Xeon).", "Together these used 8.8 vCPU-minutes."]}}